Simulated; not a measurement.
{"formula": "Sr3V2O8", "space_group": "R-3m", "property": "spontaneous polarisation and its reversal", "method": {"name": "the symmetry of the structure as r²SCAN relaxed it, within 0.03 Å", "program": "dft", "known_error": "A shallow polar well can be lost in this method, as that of SbSI, a real ferroelectric, was in our tests."}, "notes": ["The remaining notes are on the crystal's structure and ground state.", "In our tests on thirteen oxides of pentavalent V, the gap in r²SCAN was from 13% narrower than the measured one to 30% wider, and more often wider."], "structure": {"cell": {"a": 5.609, "c": 20.119}, "sites": [["Sr", "3a", 0, 0, 0], ["Sr", "6c", 0, 0, 0.202], ["V", "6c", 0, 0, 0.4061], ["O", "6c", 0, 0, 0.3219], ["O", "18h", 0.1659, 0.8341, 0.5652]], "relaxed_in": "r²SCAN", "starting_structure": "a calculated one from the Open Quantum Materials Database"}, "values": {"spontaneous_polarisation_μC_per_cm2": 0}, "ground_state": {"method": "r²SCAN", "program": "dft", "energy_above_hull_meV_per_atom": 0, "magnetic_order": "none"}, "notes_on_the_results": {"notes": ["The polar starting structure relaxes into one that isn't polar, and so has nothing to reverse.", "The remaining notes are on the crystal's structure and ground state.", "The crystal's relaxation began in space group C2 with 13 atoms in the primitive cell, and ended within 0.03 Å of the higher symmetry of space group R-3m."]}}